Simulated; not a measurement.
{"formula": "PrAlO3", "space_group": "R-3c", "property": "the electronic and static permittivities, Born charges and optical vibrations at Γ", "method": {"name": "the dielectric response, starting from the crystal as relaxed in RPBE", "program": "our DFT code", "run_in": "RPBE", "as_run": ["Our DFT code calculated the response to a field and the vibrations at Γ by perturbation theory in RPBE, for the relaxed crystal."], "by_quantity": ["birefringence: RPBE, of the electrons alone, at long wavelengths; in size", "refractive index: RPBE, of the electrons alone, at long wavelengths"], "in_general": "Perturbation theory gives the electronic permittivity and, except in most magnets, the Born charges. Where it can't take the ground state's functional, another stands in. Harmonic vibrations give the ions' part. Against measurements, r²SCAN's electronic permittivity was typically 5% off (HSE06's 2%), at worst 31% high or 66% low, and the top frequency 3%. Across 120 crystals, r²SCAN's static permittivity was typically 4% off below 20, and 21% above. Our DFT code gives the electrons' response and force constants. A repeat uses VASP. Our own scripts take slopes where runs give only forces or Berry phases, impose symmetry and sum rules, find the modes, and apply Gonze and Lee's formulas.", "caveats": ["Our PAW files hold the 4f electrons of Pr in the core, as those of a trivalent ion, so its 4f moments and levels are left out unless a method treats that shell by name."]}, "notes": ["Our DFT code calculated the response to a field and the vibrations at Γ by perturbation theory in RPBE, for the relaxed crystal."], "values": {"electronic_permittivity": 4.6, "static_permittivity": 29.6, "refractive_index": 2.144, "birefringence": 0.028, "lowest_optical_vibration_at_Γ_in_cm⁻¹": 46, "highest_vibration_at_Γ_without_the_longitudinal_shift_in_cm⁻¹": 708, "highest_vibration_at_Γ_with_the_longitudinal_shift_in_cm⁻¹": 708}, "structure": {"cell": {"a": 5.448, "c": 13.197}, "sites": [["Pr", "6a", 0, 0, 0.25], ["Al", "6b", 0, 0, 0], ["O", "18e", 0.4501, 0, 0.25]], "relaxed_in": "RPBE", "starting_structure": "a calculated one from the Materials Project"}, "notes_on_the_results": {"notes": ["Electronic permittivity ε∞, with the ions held: 4.64 in the plane of a and b and 4.52 along c, with a mean of 4.60. Well below the gap and above the vibrations, the mean gives a refractive index of 2.144, and the birefringence is 0.028, with the lower index for a field along c.", "Born charges in e, as means over directions: Pr +4.27, Al +2.99, O −2.42.", "Static permittivity, with the ions free and the cell held: 23.8 in the plane of a and b and 41.3 along c, with a mean of 29.6. Of the 25.0 that the ions add to the mean, 10.7 comes from the vibration at 126 cm⁻¹ (kinetic energy 56% O, 33% Pr and 11% Al), 8.78 from that at 180 cm⁻¹ (55% O, 31% Pr and 14% Al) and 3.72 from that at 395 cm⁻¹ (64% Al and 36% O). The polar vibrations' mean frequency, weighted by what each adds and taken over inverse squares, is 160 cm⁻¹.", "Optical vibrations at Γ, without the longitudinal shift, run from 46 to 708 cm⁻¹, and number 27. The lowest one's kinetic energy is 82% O and 18% Pr, and the highest one's 100% O. With the field that a long polar wave brings, the polar vibrations reach 682 cm⁻¹ at most, so the highest frequency is still the 708 of one that isn't polar."]}, "run_times": {"this_calculation": ["Our DFT code, RPBE DFPT Γ-point phonons, permittivity and Born charges with their ground state (10 atoms, 108 k-points, 144-point k-mesh for the field's response in a reduced basis): 2.8 min on 4 vCPUs (AMD EPYC)."]}}